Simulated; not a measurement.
{"formula": "C13H10ClNO", "space_group": "P-1", "property": "electric field gradients and quadrupole couplings", "method": {"name": "r²SCAN+rVV10", "program": "dft", "known_error": "In our tests on 74 crystals, 83 quadrupole couplings of various elements lay typically 10% from the measured ones, and within 25% four times in five, though small ones can be far off."}, "notes": ["The gradients are for atoms at rest. Vzz is the tensor's principal value of largest size. A coupling is the size of eQVzz/h, for the isotope's tabulated quadrupole moment Q (Stone, IAEA, INDC(NDS)-0833, 2021). A site's number counts its element's sites in the structure's order.", "Our tests had no ²H, and no ¹⁴N in a molecule. Where water or a CH₃, NH₃ or NH₄ group turns, a measured coupling is an average, and can be far smaller.", "The remaining notes are on the crystal's structure and ground state.", "In a crystal of molecules, the gap in r²SCAN+rVV10 was typically 35 to 45% narrower than by G₀W₀ in our tests."], "caution": "Some of these results are doubtful; see the notes after them.", "values": {"sites": {"C1": {"Vzz_1e21_V_per_m2": -3.46, "asymmetry": 0.87}, "C2": {"Vzz_1e21_V_per_m2": 2.55, "asymmetry": 0.18}, "C3": {"Vzz_1e21_V_per_m2": 2.68, "asymmetry": 0.22}, "C4": {"Vzz_1e21_V_per_m2": -2.95, "asymmetry": 0.06}, "C5": {"Vzz_1e21_V_per_m2": 3.0, "asymmetry": 0.13}, "C6": {"Vzz_1e21_V_per_m2": 3.13, "asymmetry": 0.06}, "C7": {"Vzz_1e21_V_per_m2": 2.53, "asymmetry": 0.19}, "C8": {"Vzz_1e21_V_per_m2": 2.69, "asymmetry": 0.31}, "C9": {"Vzz_1e21_V_per_m2": 3.1, "asymmetry": 0.06}, "C10": {"Vzz_1e21_V_per_m2": 3.34, "asymmetry": 0.11}, "C11": {"Vzz_1e21_V_per_m2": 2.23, "asymmetry": 0.63}, "C12": {"Vzz_1e21_V_per_m2": 3.33, "asymmetry": 0.08}, "C13": {"Vzz_1e21_V_per_m2": 3.27, "asymmetry": 0.65}, "H1": {"Vzz_1e21_V_per_m2": 3.34, "asymmetry": 0.19, "isotope": "2H", "quadrupole_coupling_size_MHz": 0.231, "highest_NQR_line_MHz": 0.184}, "H2": {"Vzz_1e21_V_per_m2": 2.82, "asymmetry": 0.07, "isotope": "2H", "quadrupole_coupling_size_MHz": 0.195, "highest_NQR_line_MHz": 0.15}, "H3": {"Vzz_1e21_V_per_m2": 2.85, "asymmetry": 0.06, "isotope": "2H", "quadrupole_coupling_size_MHz": 0.197, "highest_NQR_line_MHz": 0.151}, "H4": {"Vzz_1e21_V_per_m2": 2.81, "asymmetry": 0.08, "isotope": "2H", "quadrupole_coupling_size_MHz": 0.194, "highest_NQR_line_MHz": 0.15}, "H5": {"Vzz_1e21_V_per_m2": 2.85, "asymmetry": 0.05, "isotope": "2H", "quadrupole_coupling_size_MHz": 0.197, "highest_NQR_line_MHz": 0.15}, "H6": {"Vzz_1e21_V_per_m2": 2.86, "asymmetry": 0.06, "isotope": "2H", "quadrupole_coupling_size_MHz": 0.197, "highest_NQR_line_MHz": 0.151}, "H7": {"Vzz_1e21_V_per_m2": 2.85, "asymmetry": 0.04, "isotope": "2H", "quadrupole_coupling_size_MHz": 0.197, "highest_NQR_line_MHz": 0.15}, "H8": {"Vzz_1e21_V_per_m2": 2.89, "asymmetry": 0.06, "isotope": "2H", "quadrupole_coupling_size_MHz": 0.2, "highest_NQR_line_MHz": 0.153}, "H9": {"Vzz_1e21_V_per_m2": 2.86, "asymmetry": 0.05, "isotope": "2H", "quadrupole_coupling_size_MHz": 0.198, "highest_NQR_line_MHz": 0.151}, "H10": {"Vzz_1e21_V_per_m2": 2.88, "asymmetry": 0.06, "isotope": "2H", "quadrupole_coupling_size_MHz": 0.199, "highest_NQR_line_MHz": 0.152}, "O": {"Vzz_1e21_V_per_m2": -15.2, "asymmetry": 0.25, "isotope": "17O", "quadrupole_coupling_size_MHz": 9.41, "highest_NQR_line_MHz": 2.79}, "N": {"Vzz_1e21_V_per_m2": -7.34, "asymmetry": 0.26, "isotope": "14N", "quadrupole_coupling_size_MHz": 3.63, "highest_NQR_line_MHz": 2.96}, "Cl": {"Vzz_1e21_V_per_m2": 34.6, "asymmetry": 0.1, "Vzz_axis": "towards a neighbouring C", "isotope": "35Cl", "quadrupole_coupling_size_MHz": 68.3, "highest_NQR_line_MHz": 34.2}}}, "structure": {"cell": {"a": 5.39, "b": 7.402, "c": 13.276, "alpha": 104.2, "beta": 97.86, "gamma": 90.79}, "sites": [["C", "2i", 0.0357, 0.4154, 0.1584], ["C", "2i", 0.0708, 0.4897, 0.668], ["C", "2i", 0.1289, 0.593, 0.771], ["C", "2i", 0.1512, 0.6214, 0.3649], ["C", "2i", 0.2019, 0.9946, 0.6708], ["C", "2i", 0.2052, 0.0898, 0.7752], ["C", "2i", 0.2568, 0.5251, 0.1895], ["C", "2i", 0.3153, 0.6284, 0.293], ["C", "2i", 0.3907, 0.0271, 0.1799], ["C", "2i", 0.3912, 0.1195, 0.2844], ["C", "2i", 0.4047, 0.8896, 0.6405], ["C", "2i", 0.4077, 0.0782, 0.8501], ["C", "2i", 0.4181, 0.7863, 0.5301], ["H", "2i", 0.0364, 0.7442, 0.5055], ["H", "2i", 0.0431, 0.0061, 0.6133], ["H", "2i", 0.0495, 0.174, 0.7978], ["H", "2i", 0.2011, 0.4911, 0.6129], ["H", "2i", 0.2333, 0.038, 0.1219], ["H", "2i", 0.3, 0.6799, 0.7959], ["H", "2i", 0.2355, 0.2019, 0.3087], ["H", "2i", 0.3824, 0.5322, 0.1333], ["H", "2i", 0.4085, 0.1513, 0.9316], ["H", "2i", 0.4859, 0.7154, 0.3169], ["O", "2i", 0.3793, 0.2461, 0.5021], ["N", "2i", 0.1922, 0.7276, 0.4696], ["Cl", "2i", 0.0396, 0.7157, 0.9707]], "relaxed_in": "r²SCAN+rVV10", "starting_structure": "a measured one from the Crystallography Open Database"}, "ground_state": {"method": "r²SCAN+rVV10", "program": "dft", "energy_above_hull_meV_per_atom": 225, "magnetic_order": "none"}, "notes_on_the_results": {"notes": ["By Löwdin's projections, Cl's p orbital along the axis of Vzz holds 1.28 electrons, and the two across it 1.94 each on average. These counts move charge from anions to cations, so they compare only between sites with like neighbours, and to about 0.03 electron. In our tests such counts followed large changes of a gradient, but not always those of about 10%.", "Where the asymmetry is near 1, Vzz's sign and axis say little.", "The remaining notes are on the crystal's structure and ground state.", "Its volume ends 7% smaller than in the measured structure from which it began. The calculation leaves out thermal and zero-point expansion."]}, "run_times": {"this_property": ["r²SCAN+rVV10 single point with electric field gradients (52 atoms, 96 k-points): 13 s on 16 vCPUs (AMD EPYC).", "r²SCAN+rVV10 single point (52 atoms, 96 k-points): 37 s on 16 vCPUs (Intel Xeon).", "Together these used 13 vCPU-minutes."]}}